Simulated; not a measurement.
{"formula": "C10H14O", "space_group": "Cmc2_1", "property": "refractive index and optical absorption", "method": {"name": "r²SCAN+rVV10 by independent particles, moved to HSE06's gap, without excitons, local fields, phonons or spin–orbit coupling", "program": "dft", "known_error": "In our tests on three crystals of molecules or rare-gas atoms the refractive index was 6 to 9% too high, partly because their relaxed cells are denser than the measured ones."}, "notes": ["The onsets rest on HSE06's gap, which is too narrow in such crystals, and leave out excitons, which lower a real edge and so take back much of that error, or reverse it. In our two tests, that gap lay 0.3 and 0.4 eV above the measured edge of absorption.", "Coordinates of k are in the reciprocal axes of the conventional cell.", "The remaining notes are on the crystal's structure and ground state.", "In a crystal of molecules, the gap in r²SCAN+rVV10 was typically 35 to 45% narrower than by G₀W₀ in our tests."], "values": {"refractive_index_at_long_wavelengths": 1.66, "electronic_permittivity": 2.74, "refractive_index_at_589_nm": 1.67, "refractive_index_at_589_nm_by_polarisation": {"along a": 1.66, "along b": 1.67, "along c": 1.69}, "birefringence_at_long_wavelengths": 0.027, "birefringence_at_589_nm": 0.029, "abbe_number": 65, "onset_of_direct_absorption_at_1_per_μm_eV": 6.78, "onset_above_band_gap_eV": 1.6, "onset_of_direct_absorption_at_10_per_μm_eV": 6.88, "direct_absorption_at_589_nm_per_μm": 0, "efficiency_of_an_ideal_solar_cell_0.5_μm_thick_by_direct_absorption_percent": 0.0}, "structure": {"cell": {"a": 6.776, "b": 10.485, "c": 10.329}, "sites": [["C", "4a", 0, 0.084, 0], ["C", "4a", 0, 0.1226, 0.143], ["C", "4a", 0, 0.2683, 0.1528], ["C", "4a", 0, 0.3336, 0.8788], ["C", "8b", 0.1842, 0.137, 0.9329], ["C", "8b", 0.1839, 0.3222, 0.0865], ["C", "8b", 0.1854, 0.284, 0.9423], ["H", "4a", 0, 0.0201, 0.492], ["H", "4a", 0, 0.2987, 0.2542], ["H", "8b", 0.131, 0.0841, 0.1913], ["H", "8b", 0.1823, 0.2157, 0.6321], ["H", "8b", 0.1816, 0.3993, 0.4792], ["H", "8b", 0.1887, 0.1062, 0.8317], ["H", "8b", 0.1864, 0.426, 0.0972], ["H", "8b", 0.1869, 0.1757, 0.3923], ["O", "4a", 0, 0.4046, 0.7852]], "relaxed_in": "r²SCAN+rVV10", "starting_structure": "a measured one from the Crystallography Open Database"}, "ground_state": {"method": "r²SCAN+rVV10", "program": "dft", "energy_above_hull_meV_per_atom": 91, "magnetic_order": "none"}, "notes_on_the_results": {"notes": ["Every transition is moved up by 1.34 eV, which makes the least direct gap 5.18 eV, as in HSE06. That is also its band gap.", "The transition across r²SCAN+rVV10's least direct gap, at the zone-boundary point k = (0, 1, 0), is forbidden or nearly so: its Kane energy 2|p|²/m is under 0.01 eV. The first transition at that point whose mean Kane energy is 1 eV or more lies 3.02 eV higher.", "Direct absorption that is under 1 per μm, but can still matter in a thick piece, begins at the least direct gap of 5.18 eV.", "The polarisations' onsets lie close together: their spread, from where one reaches 1 per μm to where all do, is 0.05 eV.", "Up to 12 eV, the mean ε₂, smoothed by 0.1 eV, has peaks of 1.3 at 7.0 eV, 2.6 at 8.5 eV, 2.1 at 10.3 eV and 3.1 at 11.4 eV.", "The remaining notes are on the crystal's structure and ground state.", "Its volume ends 8% smaller than in the measured structure from which it began. The calculation leaves out thermal and zero-point expansion."]}, "run_times": {"this_property": ["HSE06 single point with band energies (50 atoms, 18 k-points, bands at 4 k-points): 22 s on 16 vCPUs (AMD EPYC).", "r²SCAN+rVV10 single point with independent-particle optics (50 atoms, 48 k-points, 24-point k-mesh for the optics, 163 bands, k·p interpolation between the k-points): 30 s on 16 vCPUs (AMD EPYC).", "r²SCAN+rVV10 single point with independent-particle optics (50 atoms, 48 k-points, 1 k-point for the optics, 70 empty bands): 15 s on 16 vCPUs (AMD EPYC).", "Together these used 18 vCPU-minutes."]}}